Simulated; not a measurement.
{"formula": "Ti2Au8Al", "space_group": "Immm", "property": "orbital make-up of the electronic states", "method": {"name": "r²SCAN, with Löwdin's projections of the states", "program": "our DFT code", "known_error": "In our tests on 61 crystals, our DFT code and VASP agreed within 0.05 eV on a centre and 1 point on a share nine times in ten, but another choice of orbitals often changes a share by 10 to 60% of itself, and typically moves a centre by 0.1 eV, or by 0.3 for an early metal's d and 0.7 for a metal's p."}, "notes": ["Our DFT code projects the states on free atoms' orbitals, made orthogonal by Löwdin's method, and our own script averages over energy, so counts and shares are approximate.", "A shell's centre is the mean energy of the middle 80% of its filled states, over all its element's atoms, and its marks are the means around their 10% and 90% points. Its count includes its share of the bonds, so a formally empty shell has one too.", "Energies are from the Fermi level, and states are counted down to −12 eV, or −17 for Ti 3d and Al 3p. A shell may have gaps between its marks, so its centre is a mean and needn't be a level. Weight in a distant band can pull a mark far out, and the centre too.", "Densities of states are of both spins, and are converged to about 5%, except beside narrow peaks and in dips. Those at the Fermi level are averaged over about 0.1 eV, so beside a steep edge they take in its tail.", "The rest of the states lies in shells that aren't named, such as most elements' outer s, or in no orbital, as between the atoms. Most metals' empty p shells aren't projected on, so their neighbours' counts and shares take in part of that weight.", "These states are calculated without spin–orbit coupling, which would split Au 5d."], "values": {"filled_shells": {"Ti 3d": {"electrons_per_atom": 2.9, "centre_eV": -2.33, "lower_mark_eV": -6.3, "upper_mark_eV": -0.2}, "Au 5d": {"electrons_per_atom": 9.6, "centre_eV": -5.17, "lower_mark_eV": -6.9, "upper_mark_eV": -3.3}, "Al 3p": {"electrons_per_atom": 2.6, "centre_eV": -4.54, "lower_mark_eV": -8.0, "upper_mark_eV": -0.9}}, "states_at_the_fermi_level_per_eV_per_atom": 0.48, "mean_states_per_eV_per_atom_in_ranges_from_the_fermi_level": {"−1.5 to 0 eV": 0.38, "−0.3 to 0 eV": 0.37, "0 to 0.3 eV": 0.62, "0 to 1.5 eV": 0.93}, "shares_at_the_fermi_level_percent": {"Ti 3d": 63, "Au 5d": 14, "Al 3p": 4, "the rest": 19}, "states_at_the_fermi_level_per_eV_per_atom_of_its_element": {"Ti 3d": 1.66, "Au 5d": 0.095, "Al 3p": 0.2}}, "structure": {"cell": {"a": 4.588, "b": 6.565, "c": 12.574}, "sites": [["Ti", "4i", 0, 0, 0.199], ["Au", "4g", 0, 0.2118, 0], ["Au", "4j", 0.5, 0, 0.3313], ["Au", "8l", 0, 0.2841, 0.3627], ["Al", "2c", 0.5, 0.5, 0]], "relaxed_in": "r²SCAN", "starting_structure": "a calculated one from the Alexandria database"}, "ground_state": {"method": "r²SCAN", "program": "our DFT code", "energy_above_hull_meV_per_atom": 75, "magnetic_order": "none"}, "notes_on_the_results": {"notes": ["Within 1.5 eV of the Fermi level the density of states, per eV and atom and averaged over about 0.1 eV, is highest (1.72) at +0.85 eV. It stays above half of that from +0.58 to +1.23 eV. Within 1.5 eV of the Fermi level it is lowest (0.32) at −0.30 eV."]}, "run_times": {"this_property": ["Our DFT code, r²SCAN single point with density of states (11 atoms, 8×8×8 k-mesh, 15×15×15 k-mesh for the density of states): 61 s on 16 vCPUs (Intel Xeon)."]}}